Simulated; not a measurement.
{"formula": "Li2SnSe3", "space_group": "Cc", "property": "point defect", "of": {"defect": "Al on Sn's site"}, "method": {"name": "HSE06 supercell at one k-point, with the atoms held where r²SCAN+rVV10 left them after a search in PBEsol, and corrected for its size", "program": "VASP 6.6.1, with our DFT code for the band gap and the permittivities, and pydefect 0.10.1 for the correction", "known_error": "Only two deep acceptors' levels were checked, which were 0.06 and 0.13 eV deeper than measured; it binds localised holes less deeply than our study in r²SCAN, by up to 2 eV in the widest gaps."}, "notes": ["Charges from +1 to −1 were calculated, in a supercell of 48 atoms whose images lie 10.6 Å apart. There, at one mean-value k-point, away from Γ, VASP relaxed eleven defect structures with PBEsol, and then, with r²SCAN+rVV10, the best at each charge that the defect held. A relaxation stops, often at its first step in the second functional, once it is predicted to gain under 4 meV more in the first or 8 meV in the second, and that gain is counted. One that runs out of steps may have up to 50 meV left. The size correction (after Kumagai and Oba) uses a static permittivity of 7.1 to 9.6 by axis.", "This Al has no valence electron left to give once the defect's charge is −1, so at +1 the further holes are on the host's atoms. Only the nearest neighbours are listed, so longer bonds may be left out.", "The remaining notes are on the crystal's structure and ground state.", "The gap in r²SCAN+rVV10 is typically 20 to 30% too narrow, by our tests."], "caution": "Some of these results are doubtful; see the notes after them.", "values": {"host_band_gap_eV": 2.21, "stable_charges": null, "transition_levels": [{"charges": "+1/-1", "above_valence_band_eV": null, "below_conduction_band_eV": null}]}, "structure": {"cell": {"a": 12.522, "b": 7.21, "c": 7.826, "beta": 120.98}, "sites": [["Li", "4a", 0, 0.0658, 0], ["Li", "4a", 0.1739, 0.4123, 0.5264], ["Sn", "4a", 0.3172, 0.0852, -0.0068], ["Se", "4a", 0.1235, 0.0972, 0.3746], ["Se", "4a", 0.2921, 0.4174, 0.897], ["Se", "4a", 0.4575, 0.0797, 0.3828]], "relaxed_in": "r²SCAN+rVV10", "starting_structure": "a measured one from the Crystallography Open Database"}, "ground_state": {"method": "r²SCAN+rVV10", "program": "our DFT code", "energy_above_hull_meV_per_atom": 0, "magnetic_order": "none"}, "notes_on_the_results": {"notes": ["VASP then ran HSE06 on three of the defect's structures and on the perfect cell, with the atoms held. Those are the states that were stable in r²SCAN or might become so, and the hybrid hasn't tested any other charge. The valence-band top is the perfect cell's highest level, moved by r²SCAN's step from its k-point to the true top, and the gap of 2.2 eV is HSE06's by our DFT code. These values leave out spin–orbit coupling, which narrows the ground state's gap by 0.07 eV.", "As the Fermi level rises through the gap, the defect's charge seems to go from +1 to −1. (+1/−1) isn't settled: at a charge of 0, the study in r²SCAN, with self-interaction taken out, traps its hole, and the hybrid binds it less than that study does, and by under 0.6 eV if at all, on a structure from that study. Whatever that state's energy, the charges +1 and −1 cross 0.63 eV above the valence-band top and 1.58 eV below the conduction-band bottom, so the acceptor level is at least that deep. The charge of +1 may not be stable at all, since the state at a charge of 0 may lie lower.", "Counting from the valence-band top, the study from r²SCAN+rVV10's energies, in the same gap, has (+1/0) unsettled at 0.12 eV; (0/−1) at 0.81 eV. That study's energy at a charge of 0 isn't plain r²SCAN's, whose self-interaction tends to spread a carrier. The trapped hole's energy is taken from its orbital, as calculated in the same structure without that carrier.", "At a charge of −1, it has 4 Se at 2.32 to 2.49 Å, where Sn had 4 Se at 2.48 to 2.62 Å. At a charge of +1, it has 4 Se at 2.35 to 2.39 Å, where Sn had 4 Se at 2.48 to 2.62 Å, and lies 0.5 Å off the site, and 2 Se atoms have moved 0.8 to 1.1 Å off their sites, and two Se have formed a bond of 2.45 Å.", "With self-interaction taken out, the study in r²SCAN traps a hole 0.81 eV from the valence-band top, at a charge of 0. Methods can differ by half an eV or more on such a carrier, even on one structure.", "These further numbers aren't settled. A state at a charge of 0 isn't counted, since a carrier is bound less than in r²SCAN with its self-interaction taken out. If it is counted, then by HSE06's own states, at +1, 0 and −1, the metastable (0/−1) lies 0.44 eV above the valence-band top."]}, "run_times": {"this_property": ["Our DFT code, r²SCAN single point, 2 runs (12 atoms): 12 s (36 k-points) and 18 s (5×5×5 k-mesh) on 4 vCPUs (AMD EPYC 9R45).", "Our DFT code, r²SCAN single point with band energies, 3 runs (12 atoms): from 23 s (36 k-points, bands at 5 k-points) to 43 s (36 k-points, bands at 75 k-points) on 4 vCPUs (Intel Xeon), summing to 99 s.", "Our DFT code, HSE06 single point (12 atoms, 36 k-points): 84 s on 16 vCPUs (Intel Xeon).", "Our DFT code, r²SCAN DFPT Γ-point phonons, permittivity and Born charges with their ground state (12 atoms, 48 k-points, further k-points of its own for the field's response): 95 s on 16 vCPUs (AMD EPYC).", "pydefect, finite-size charge corrections, 20 runs: 1 to 2 s each on 4 vCPUs (AMD EPYC), summing to 30 s.", "Its runs, timed or not, include those on the perfect crystal, and the semilocal search for the defect's structures."]}}